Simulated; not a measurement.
{"formula": "BaCu4SeS2", "space_group": "P4/mmm", "property": "orbital make-up of the electronic states", "method": {"name": "r²SCAN, with Löwdin's projections of the states", "program": "our DFT code", "known_error": "In our tests on 61 crystals, our DFT code and VASP agreed within 0.05 eV on a centre and 1 point on a share nine times in ten, but another choice of orbitals often changes a share by 10 to 60% of itself, and typically moves a centre by 0.1 eV, or by 0.3 for an early metal's d and 0.7 for a metal's p."}, "notes": ["Our DFT code projects the states on free atoms' orbitals, made orthogonal by Löwdin's method, and our own script averages over energy, so counts and shares are approximate.", "A shell's centre is the mean energy of the middle 80% of its filled states, over all its element's atoms, and its marks are the means around their 10% and 90% points. Its count includes its share of the bonds, so a formally empty shell has one too.", "Energies are from the valence-band top, and states are counted down to −12 eV, or −17 for Ba 5p, Se 4p and S 3p. A shell may have gaps between its marks, so its centre is a mean and needn't be a level. Weight in a distant band can pull a mark far out, and the centre too.", "The shares of the highest filled and the lowest empty state are means over any states that are degenerate with them. Those within 0.3 eV can differ, since a flatter band nearby can outweigh that state.", "The rest of the states lies in shells that aren't named, such as most elements' outer s, or in no orbital, as between the atoms. Most metals' empty p shells aren't projected on, so their neighbours' counts and shares take in part of that weight.", "The empty d shell of Ba is projected on for the shares, and not for the counts.", "The d shell of Ba is wide enough to take in part of the neighbours' states, so its weight in the filled states can be too high.", "These states are calculated without spin–orbit coupling, which would split Ba 5p and Se 4p.", "The remaining notes are on the crystal's structure and ground state.", "r²SCAN puts Cu's and Ag's filled d levels too high, so such a compound's gap is typically 0.6 to 1.1 eV too narrow, and can close."], "structure": {"cell": {"a": 3.911, "c": 9.409}, "sites": [["Ba", "1a", 0, 0, 0], ["Cu", "4i", 0, 0.5, 0.3267], ["Se", "1b", 0, 0, 0.5], ["S", "2h", 0.5, 0.5, 0.1897]], "relaxed_in": "r²SCAN", "starting_structure": "a calculated one from the Alexandria database"}, "values": {"filled_shells": {"Ba 5p": {"electrons_per_atom": 6.0, "centre_eV": -14.26, "lower_mark_eV": -15.3, "upper_mark_eV": -13.6}, "Cu 3d": {"electrons_per_atom": 9.8, "centre_eV": -2.55, "lower_mark_eV": -4.2, "upper_mark_eV": -1.3}, "Se 4p": {"electrons_per_atom": 5.0, "centre_eV": -4.34, "lower_mark_eV": -6.6, "upper_mark_eV": -0.7}, "S 3p": {"electrons_per_atom": 5.2, "centre_eV": -4.67, "lower_mark_eV": -6.4, "upper_mark_eV": -1.3}}, "shares_within_0.3_eV_of_the_valence_band_top_percent": {"Cu 3d": 44, "Se 4p": 32, "S 3p": 18, "Ba 5d": 3, "the rest": 3}, "shares_within_0.3_eV_of_the_conduction_band_bottom_percent": {"Ba 5d": 80, "Cu 3d": 8, "S 3p": 3, "Se 4p": 1, "the rest": 7}, "shares_of_the_highest_filled_state_percent": {"Cu 3d": 43, "Se 4p": 33, "S 3p": 22, "the rest": 2}, "shares_of_the_lowest_empty_state_percent": {"Ba 5d": 88, "Cu 3d": 5, "the rest": 6}}, "ground_state": {"method": "r²SCAN", "program": "our DFT code", "energy_above_hull_meV_per_atom": 61, "magnetic_order": "none"}, "notes_on_the_results": {"notes": ["The highest energy at which Ba 5p holds most of the states is −13.33 eV, and the next band begins 6.20 eV above that."]}, "run_times": {"this_property": ["Our DFT code, r²SCAN single point with density of states, 2 runs (8 atoms, 192 k-points, 1,176-point k-mesh for the density of states): 10 to 11 s each on 16 vCPUs (AMD EPYC).", "Of these, the runs added for the analysis of the shells (methods run: r²SCAN) used 2.7 vCPU-minutes.", "Of these, the runs added for the analysis of the band edges (methods run: r²SCAN) used 2.9 vCPU-minutes.", "A calculation may also rest on runs that weren't added for it."]}}